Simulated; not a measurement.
{"formula": "ScZrTaO6", "space_group": "P4_2nm", "property": "Seebeck coefficient against doping and temperature", "of": {"carriers": "holes"}, "method": {"name": "Boltzmann equation at a constant relaxation time, on HSE06's bands with spin–orbit coupling, as our own script fitted them to its levels and r²SCAN's", "program": "The DFT code and BoltzTraP2 26.3.1", "known_error": "In our only tests with gaps over 1 eV in r²SCAN, on three oxides and TiCoSb, whose gaps reach 2.2 eV, it fell short of all 14 measured coefficients, typically by a third. Our checks add no k-points between the lines that a note describes, so a value can occasionally be off by several times what they show, above all where many bands cross near an edge, as in a supercell."}, "notes": ["Each mass is that of one parabolic band with as many holes and the same conductivity or Seebeck coefficient.", "The values without an axis are for grains of all orientations side by side.", "While one sign of carrier conducts, the coefficient depends on how the relaxation time changes with energy, and not on its length. The second set of values has scattering in proportion to the density of states, which in doped crystals missed measurements by more, nearly always falling short, and sometimes had the wrong sign.", "The highest power factor is sought among the dopings of 10¹⁷ to 10²¹ per cm³ that give the coefficient the carriers' own sign, and leave the Fermi level within 0.5 eV of the gap.", "Doping only moves the Fermi level in the static crystal's bands, which is crude at 10²¹ per cm³. Phonon drag and polarons are left out, and whether the crystal can be so doped or so heated isn't calculated.", "The remaining notes are on the crystal's structure and ground state.", "In a wide-gap oxide of Ti, V, Nb, Ta, Mo or W, the gap in r²SCAN is typically 0 to 15% below the measured edge of absorption, by our tests."], "values": {"net_doping_per_cm3": [1e+18, 1e+19, 1e+20, 1e+21], "seebeck_coefficient_microvolt_per_K": {"300 K": [576, 379, 190, 56], "600 K": [666, 468, 273, 104], "900 K": [718, 520, 323, 143]}, "seebeck_coefficient_with_scattering_by_density_of_states_microvolt_per_K": {"300 K": [532, 335, 152, 33], "600 K": [618, 420, 227, 65], "900 K": [666, 467, 271, 92]}, "seebeck_coefficient_by_axis_microvolt_per_K": {"a": {"300 K": [575, 378, 189, 56], "600 K": [664, 466, 271, 104], "900 K": [718, 520, 323, 145]}, "c": {"300 K": [null, null, 192, null], "600 K": [668, 470, 276, null], "900 K": [718, 520, 323, 140]}}, "conductivity_over_relaxation_time_1e18_per_ohm_m_s": {"300 K": [0.015, 0.15, 1.5, 14], "600 K": [0.014, 0.14, 1.4, 13], "900 K": [0.014, 0.14, 1.4, 13]}, "conductivity_over_relaxation_time_by_axis_1e18_per_ohm_m_s": {"a": {"300 K": [0.016, 0.16, 1.5, 14], "600 K": [0.015, 0.15, 1.5, 14], "900 K": [0.014, 0.14, 1.4, 13]}, "c": {"300 K": [null, null, 1.3, 13], "600 K": [0.013, 0.13, 1.3, null], "900 K": [0.013, 0.13, 1.2, 12]}}, "fermi_level_below_the_valence_band_top_eV": {"300 K": [-0.11, -0.05, 0.02, 0.18], "600 K": [-0.27, -0.15, -0.02, 0.17], "900 K": [-0.46, -0.28, -0.09, 0.15]}, "conductivity_mass_in_electron_masses": {"300 K": [1.9, 1.9, 1.9, 2.0], "600 K": [2.0, 2.0, 2.0, 2.1], "900 K": [2.1, 2.1, 2.1, 2.2]}, "seebeck_mass_in_electron_masses": {"300 K": [1.9, 1.9, 1.9, 1.9], "600 K": [1.9, 1.9, 1.9, 1.9], "900 K": [1.9, 1.9, 1.9, 1.9]}, "highest_power_factor_over_relaxation_time_1e10_W_per_m_K2_s": {"300 K": 5.7, "600 K": 15, "900 K": 26}, "doping_at_that_power_factor_per_cm3": {"300 K": 2e+20, "600 K": 6e+20, "900 K": 9e+20}, "seebeck_coefficient_at_that_power_factor_microvolt_per_K": {"300 K": 130, "600 K": 141, "900 K": 148}, "gap_of_these_bands_eV": 4.9}, "structure": {"cell": {"a": 4.799, "c": 9.518}, "sites": [["Sc", "2a", 0, 0, 0], ["Zr", "2a", 0, 0, 0.333], ["Ta", "2a", 0, 0, 0.6671], ["O", "4c", 0.1907, 0.1907, 0.5089], ["O", "4c", 0.1918, 0.1918, 0.8252], ["O", "4c", 0.205, 0.205, 0.1688]], "relaxed_in": "r²SCAN", "starting_structure": "a calculated one from the Alexandria database"}, "ground_state": {"method": "r²SCAN", "program": "dft", "energy_above_hull_meV_per_atom": 37, "magnetic_order": "none"}, "notes_on_the_results": {"notes": ["The bands are r²SCAN's, corrected by a fit to HSE06's own levels at 36 k-points. Near the edges the fit misses a point that is left out of it by about 2 meV, on average.", "The bands have a gap of 4.90 eV, against a gap of 3.80 eV in r²SCAN with spin–orbit coupling.", "Within 0.3 eV of their top, the valence bands have maxima at Γ (one valley).", "The sums count the calculated bands' states within 1.2 eV of the band edges, with BoltzTraP2's limit on the Fermi function's argument (fd._FD_XMAX) set to 60. For the second set, our script finds the mean squared velocity at each energy in bins of 0.005 meV, on up to eight randomly shifted k-meshes.", "BoltzTraP2 interpolated the bands from 347 k-points that symmetry leaves distinct, and misses further points near the edges by about 1 meV. The crystal's lattice planes lie up to 9.5 Å apart, so each k-point near a band edge was put on a line of 12 across the zone, at right angles to those planes. As a check, the sums were repeated with lines of half as many, and with a Fourier series that is smoother from one line to the next, each time with other random shifts. That changes the given tables of Seebeck coefficients and conductivities by 5% or less, with a coefficient's size taken as at least 86 μV/K and at most 500. Any that it changes by over 5%, or doesn't give, is null, as is an axis's coefficient wherever its conductivity is. So is any mass or power factor that rests on one, or itself changes by over 10%, or whose best doping isn't settled."]}, "run_times": {"this_property": ["r²SCAN+SOC single point with band energies, 6 runs (18 atoms, 75 k-points): from 6 s (bands at 4 k-points) to 65 s (bands at 65 k-points) on 16 vCPUs, summing to 2.4 min.", "Gaussian-process model of a hybrid's correction to the bands, 3 runs: 1 to 2 s each on 4 vCPUs (AMD EPYC), summing to 5 s.", "HSE06+SOC single point with band energies, 2 runs (18 atoms, 18 k-points, light settings): 2.0 min (bands at 18 k-points) and 3.7 min (bands at 12 k-points) on 16 vCPUs.", "r²SCAN+SOC single point with band energies, 3 runs (18 atoms, 75 k-points): from 92 s (bands at 73 k-points) to 2.3 min (bands at 72 k-points) on 16 vCPUs (Intel Xeon), summing to 6.0 min.", "BoltzTraP2, band interpolation and Boltzmann transport, 3 runs (18 atoms, 32 bands): from 50 s to 84 s (both of those: 347 irreducible k-points) on 4 vCPUs (AMD EPYC), summing to 3.4 min.", "BoltzTraP2, band interpolation and search for valleys (18 atoms, 32 bands, 136 irreducible k-points): 4 s on 4 vCPUs (AMD EPYC).", "Together these used 4.0 vCPU-hours."]}}